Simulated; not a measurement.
{"formula": "BeAt2O6", "space_group": "P2_1", "property": "relaxed structure and formation energy", "method": {"name": "r²SCAN", "program": "our DFT code", "known_error": "On oxides and halides in our tests, it missed measured formation enthalpies by 0.07 eV per atom and volumes by 1% on average."}, "notes": ["A learned potential took the relaxation's first steps, and DFT finished it. No distortion of lower symmetry was looked for, except any that an order of spins or orbitals brings, so the crystal may be unstable against one.", "The values with spin–orbit coupling rest on a further run, with no atom moved. All the others leave it out. In our tests on six compounds, our DFT code and VASP differed by 0.01 eV per atom on average in the coupling's effect on the formation energy.", "The hull is built from a list of measured and predicted phases of these elements, in the same method. Most of those were relaxed by a learned potential and then loosely by DFT, which in a few left the potential's cell as it was.", "A label such as At1 counts that element's sites, in the structure's order.", "Nearly all the compounds of At from which the hull is built are copies of like elements' compounds, so a missing competing phase is likelier than usual.", "Spin–orbit coupling, left out unless a result names it, is strong in At. In our r²SCAN tests it raised four astatides' formation energies by 0.2 eV per At atom, lowered KAtF₄'s by as much, and narrowed the astatides' gaps by up to 0.9 eV.", "Astatine has no stable isotope, so this crystal is radioactive.", "The gap in r²SCAN is typically 20 to 30% too narrow, by our tests.", "With spin–orbit coupling a gap in r²SCAN is usually too narrow, so it needn't be nearer the real one than the gap without."], "caution": "Some of these results are doubtful; see the notes after them.", "structure": {"cell": {"a": 5.019, "b": 5.091, "c": 9.719, "beta": 96.32}, "sites": [["Be", "2a", 0.1494, 0, 0.2267], ["At", "2a", 0.2428, 0.9706, 0.9085], ["At", "2a", 0.2731, 0.4461, 0.5899], ["O", "2a", -0.0005, 0.1782, 0.3367], ["O", "2a", 0.0512, 0.233, 0.7771], ["O", "2a", 0.1012, 0.1289, 0.0697], ["O", "2a", 0.3404, 0.731, 0.4646], ["O", "2a", 0.4199, 0.6562, 0.0648], ["O", "2a", 0.4694, 0.0591, 0.26]], "relaxed_in": "r²SCAN", "before_relaxation": {"source": "a guess, made by putting other elements into another crystal's structure, with its cell estimated from like compounds, by learned potentials and a fit to DFT's volumes", "space_group": "P2_1", "cell": {"a": 5.017, "b": 5.202, "c": 9.584, "beta": 97.36}, "sites": [["Be", "2a", 0.1483, 0, 0.2214], ["At", "2a", 0.2367, 0.9843, 0.898], ["At", "2a", 0.2695, 0.4995, 0.5851], ["O", "2a", 0.0082, 0.1947, 0.3223], ["O", "2a", 0.0357, 0.2408, 0.7626], ["O", "2a", 0.0887, 0.1258, 0.0648], ["O", "2a", 0.3387, 0.8314, 0.495], ["O", "2a", 0.4171, 0.6549, 0.0654], ["O", "2a", 0.4714, 0.05, 0.2471]]}}, "values": {"formation_energy_eV_per_atom": -0.837, "energy_above_hull_meV_per_atom": 82, "band_gap_eV": 3.07, "gap_is_direct": false, "least_direct_gap_eV": 3.27, "density_g_per_cm3": 7.06, "volume_Å3_per_atom": 13.71, "magnetic_order": "none", "formation_energy_with_spin_orbit_eV_per_atom": -0.714, "band_gap_with_spin_orbit_eV": 2.13, "least_direct_gap_with_spin_orbit_eV": 2.34, "dimensions_of_bonding": 3, "is_polar": true, "nearest_neighbours_Å": {"Be–O": 1.63, "At–O": 1.93}, "neighbours": {"Be": "4 O (1 at 1.63, 2 at 1.65 and 1 at 1.69 Å) [BeO₄, with angles of 98 to 136°]", "At1 and At2": "5 O (3 at 1.93 to 2.02 and 2 at 2.32 to 2.48 Å)", "O1 and O6": "1 Be at 1.63 to 1.65 Å and 1 At at 1.93 to 2.00 Å", "O2 and O3": "1 Be at 1.65 to 1.69 Å and 2 At (1 at 1.96 to 2.02 and 1 at 2.48 Å)", "O4 and O5": "2 At (1 at 1.93 to 1.95 and 1 at 2.32 to 2.34 Å) (134° apart)"}, "lowest_mixture_of_other_formulas": [{"formula": "At2O5", "space_group": "P2_1/c", "share_of_atoms": 0.778, "formation_energy_eV_per_atom": -0.33, "structure_is_by_analogy": true}, {"formula": "BeO", "space_group": "P6_3mc", "share_of_atoms": 0.222, "formation_energy_eV_per_atom": -2.978, "structure_is_from": "the Materials Project"}], "energy_above_that_mixture_meV_per_atom": 82}, "notes_on_the_results": {"notes": ["The crystal's relaxation moved far from the starting structure.", "Through its 4 O, Be shares an edge with 1 At, and corners with 4 At. Through its 5 O, At1 shares corners with 3 Be and 5 At (At–O–At 122 to 134°). Through its 5 O, At2 shares an edge with 1 Be, and corners with 1 Be and 3 At (At–O–At 122 to 134°).", "The formation energy is relative to hcp Be, solid At₂ (a calculated form, as the solid has never been made) and O₂ molecules.", "Another structure of this formula, one built by analogy with a form of BeI₂O₆, in space group C2/c, lies 20 meV per atom above the crystal.", "No moments survive from a start with parallel spins.", "The band gap is indirect, from the zone-boundary point k = (0, 0, 0.5) to the zone-boundary point k = (0.5, 0, 0). The least direct gap lies at a point near k = (0.37, 0, 0.06). Here k is in the reciprocal axes of the conventional cell."]}, "run_times": {"relaxation_and_ground_state": ["The learned potential PET-MAD, first guess at the structure, which DFT may not use (18 atoms): 19 s on 4 vCPUs (AMD EPYC).", "Our DFT code, r²SCAN single point, 2 runs (18 atoms): 24 s (24 k-points) and 1.8 min (40 k-points, spin-polarised) on 4 vCPUs (Intel Xeon).", "Our DFT code, r²SCAN single point (18 atoms, 168 k-points): 25 s on 16 vCPUs (Intel Xeon).", "Our DFT code, r²SCAN relaxation (18 atoms, 40 k-points, 20 steps): 3.0 min on 16 vCPUs (Intel Xeon).", "Our DFT code, r²SCAN single point with band energies (18 atoms, 40 k-points, bands at 93 k-points): 32 s on 16 vCPUs (Intel Xeon).", "Our DFT code, r²SCAN single point with band energies, 2 runs (18 atoms, 40 k-points): 36 s (bands at 20 k-points) and 42 s (bands at 10 k-points) on 4 vCPUs (Intel Xeon).", "Our DFT code, r²SCAN+SOC single point with band energies, 2 runs (18 atoms, 24 k-points): 55 s (bands at 14 k-points) and 13 min (with a search for the band edges over many further k-points) on 16 vCPUs (Intel Xeon).", "Together these used 5.0 vCPU-hours."]}}